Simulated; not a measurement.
{"formula": "SrWON2", "space_group": "Pmc2_1", "property": "refractive index and optical absorption", "method": {"name": "r²SCAN by independent particles, moved to HSE06's gap, without excitons, local fields, phonons or spin–orbit coupling", "program": "dft", "known_error": "In our tests on 54 crystals with direct gaps over 1.2 eV, it missed the refractive index measured below the gap by 3% on average, while Abbe numbers were about a quarter too high, and absorption near the edge was often only half the measured."}, "notes": ["If p, d or f levels of W form a band edge, spin–orbit coupling mixes them, which can brighten a weak or forbidden transition, though not one that parity forbids, and can shrink the spread between polarisations.", "The onsets share the error of HSE06's gap. In our tests on 150 semiconductors to which it gave 1 to 4 eV, HSE06 missed the measured gap by 0.3 eV on average, and was up to about 1 eV too narrow in ionic ones.", "Coordinates of k are in the reciprocal axes of the conventional cell."], "caution": "Some of these results are doubtful; see the notes after them.", "structure": {"cell": {"a": 3.885, "b": 5.75, "c": 5.808}, "sites": [["Sr", "2a", 0, 0.2293, 0], ["W", "2b", 0.5, 0.2732, 0.4899], ["O", "2b", 0.5, -0.0063, 0.3125], ["N", "2a", 0, 0.2454, 0.5448], ["N", "2b", 0.5, 0.5124, 0.7653]], "relaxed_in": "r²SCAN", "starting_structure": "a calculated one from the Open Quantum Materials Database"}, "values": {"refractive_index_at_long_wavelengths": 2.9, "electronic_permittivity": 8.4, "refractive_index_at_589_nm": 3.4, "refractive_index_at_589_nm_by_polarisation": {"along a": 4.2, "along b": 2.85, "along c": 2.99}, "birefringence_at_long_wavelengths": 0.707, "birefringence_at_589_nm": 1.343, "abbe_number": null, "onset_of_direct_absorption_at_1_per_μm_eV": 2.19, "onset_above_band_gap_eV": 1.01, "onset_of_direct_absorption_at_10_per_μm_eV": 2.54, "direct_absorption_at_589_nm_per_μm": 0.31, "efficiency_of_an_ideal_solar_cell_0.5_μm_thick_by_direct_absorption_percent": 9.2}, "ground_state": {"method": "r²SCAN", "program": "dft", "energy_above_hull_meV_per_atom": 30, "magnetic_order": "none"}, "notes_on_the_results": {"notes": ["Every transition is moved up by 0.66 eV, which makes the least direct gap 1.98 eV, as in HSE06. The band gap in HSE06 is 1.18 eV, and without phonons nothing is absorbed between the two.", "The transition across r²SCAN's least direct gap, at a point near k = (0.5, 0.19, 0), is weak: its Kane energy 2|p|²/m is 0.03 eV, as a mean over polarisations (0.09 along a, 0.00 along b and 0.00 along c). The first transition at that point whose mean Kane energy is 1 eV or more lies 1.29 eV higher.", "Some polarisation reaches 1 per μm at 2.16 eV, and at 2.37 eV all of them do, a spread of 0.21 eV. By axis, it is first reached at 2.16 eV along a, 2.37 eV along b and 2.35 eV along c.", "Up to 9 eV, the mean ε₂, smoothed by 0.1 eV, has peaks of 12 at 3.3 eV and 11 at 4.7 eV.", "Light of 589 nm lies above the direct gap, so the index there is the real part of a complex one, which we haven't tested and which can change fast with the wavelength. The mean index rises by 0.5142 from 656 to 486 nm, for an Abbe number of 4.7, which doesn't count, since the crystal absorbs at or near those wavelengths.", "Sunlight (AM1.5G) offers 41.1 mA/cm² above the band gap of 1.18 eV, of which a film 500 nm thick on a mirror, with no reflection at its front, absorbs 11.7 by direct transitions. With only the radiative loss of a perfect absorber with that gap, a film's efficiency would be 9.2%. With so indirect a gap a real film also absorbs with a phonon's help, as silicon does, and could be far more efficient.", "Spin–orbit coupling, which is left out, narrows the least direct gap by 0.14 eV, and may move the onsets by as much.", "The remaining notes are on the crystal's structure and ground state.", "The crystal lies 30 meV per atom above another structure of this formula, one from OQMD in space group P1.", "At its size, the gap in r²SCAN is typically 20 to 40% too narrow, by our tests, and can be under half the real one."]}, "run_times": {"this_property": ["HSE06 single point with band energies (10 atoms, 128 k-points, bands at 3 k-points): 29 s on 16 vCPUs (Intel Xeon).", "r²SCAN single point with independent-particle optics (10 atoms, 250 k-points, 90 bands, k·p interpolation between the k-points): 90 s on 4 vCPUs (Intel Xeon).", "r²SCAN single point with independent-particle optics (10 atoms, 250 k-points, 1 k-point for the optics, 34 empty bands): 44 s on 4 vCPUs (Intel Xeon).", "Together these used 17 vCPU-minutes."]}}